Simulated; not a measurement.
{"guest": "Ga", "face": "ZrSi₂(021)", "about": "Ga in place of Zr, from the face inwards. That bears on whether it gathers at the face of a growing film of ZrSi2, or is buried in it. The face was cut from the crystal with a = 3.70, b = 14.79, c = 3.67 Å, with Si outermost.", "method": "Plane-wave PAW DFT in VASP 6.6.1, with its usual datasets at 450 eV. rev-vdW-DF2 made the structures, from the proposals of the learned potential PET-MAD. RPBE, BEEF-vdW and r²SCAN+rVV10 are single points on those, with all lengths scaled to each one's own lattice. The face is an ideal one, in a small cell with no other defect, and energies are electronic unless they say otherwise. The slab is Zr16Si32, 12.2 Å thick with its lowest 16 atoms held, in a cell of 0.61 nm² by 25.7 Å. Its k-mesh is 3×3 for structures and 4×5 shifted for energies, which are extrapolated from a Gaussian smearing of 0.2 eV, and have a dipole correction. The slab's runs have no spin, and each state was tested for a magnet from one start in rev-vdW-DF2. Against rev-vdW-DF2's, lengths are +0.7% in RPBE, +0.0% in BEEF-vdW, -0.2% in r²SCAN+rVV10. The guest is counted from GaH3 less 3/2 H2, in the gas, and the atom that it replaces from solid Zr, which needn't be in equilibrium with this compound.", "search": "One Zr atom was replaced in each of 3 of its planes. At each site, PET-MAD relaxed 32 starts up to 1.5 Å off the site, and DFT the lowest one or two that stayed within 2.4 Å of it and left the other atoms on theirs. Any structure in which whole planes of the film had slid was set aside, even if lower, since these values are for the unfaulted film. The guest may be lower between the atoms, on top of the face, or where a neighbour has filled the site, none of which is sought here, and nor is any barrier.", "known_errors": ["Our check against measurements, mostly quoted ones, had only lone atoms in pure metals, with no halogen and only two on a lattice site. It added the interstitials' zero-point energies. For the deepest H's energy against the enthalpy of solution in the bulk, in 14 cases (H), rev-vdW-DF2 was off by a mean 0.11 eV (24% of their mean size), and by 21% in the changes between them, which met our mark. The first figure is 42% in RPBE, 52% in BEEF-vdW and 23% in r²SCAN+rVV10. For the face's state against the deepest, beside the enthalpy of segregation, in 15 cases (C, S, Si and H), rev-vdW-DF2 was off by a mean 0.29 eV (23% of their mean size), and by 56% in the changes between them, which missed our mark. The first figure is 25% in RPBE, 25% in BEEF-vdW and 30% in r²SCAN+rVV10. Those on a lattice site were off by 0.70 eV (50%) and 0.75 eV (79%), against measurements that we had marked beforehand as weak.", "In random samples, the differences between a case's states and tops moved by a mean 0.01 eV (1% of their mean size) and at most 0.10 eV, in 174 cases, with two more k-points each way in rev-vdW-DF2. Lone atoms' formation energies then moved by a mean 0.01 eV (1% of their mean size) and at most 0.14 eV, in 171 cases. The Bader charges' grid wasn't tested.", "Our DFT code, a second code with its own datasets, differed on the energies between states and tops by a mean 0.02 eV (1% of their mean size) and at most 0.14 eV, in 122 cases, and in r²SCAN+rVV10 by a mean 0.02 eV (1% of their mean size) and at most 0.15 eV, in 122 cases. It didn't repeat the formation energies.", "On lattice sites, a larger slab moved those differences in rev-vdW-DF2 by a mean 0.11 eV (13% of their mean size) and at most 0.53 eV, in 18 cases, and the formation energies by a mean 0.09 eV (5% of their mean size) and at most 0.59 eV, in 20 cases.", "Between the atoms, a larger slab moved those differences in rev-vdW-DF2 by a mean 0.08 eV (4% of their mean size) and at most 0.37 eV, in 9 cases, and the formation energies by a mean 0.05 eV (4% of their mean size) and at most 0.20 eV, in 9 cases.", "With three times the starts, on the same potential, 1 of 119 states and 1 of 15 tops were new or over 0.05 eV lower."], "sites": [{"site_under_the_outermost_atoms_Å": 1.1, "the_guest_lies": "beside or over the vacancy, rather than in it", "formation_energy_eV": {"rev-vdW-DF2": 1.25, "RPBE": 1.52, "BEEF-vdW": 1.37, "r²SCAN+rVV10": 1.56, "range": "0.31 eV, 22% of their mean size", "signs": "agree"}, "in_rev-vdW-DF2": {"move_off_the_site_Å": 1.2, "height_over_the_clean_face's_outermost_atoms_Å": 0.09, "nearest_neighbours_Å": {"Si": [2.48, 2.55, 2.63]}, "bader_charge_e": 0.31, "largest_move_of_a_film_atom_Å": 0.24, "it_and_its_neighbours_Å": "Ga 0.00 0.00 0.09; Si -2.35 -0.42 -0.57; Si 2.27 -1.16 0.01; Si 1.45 2.18 -0.01"}}, {"site_under_the_outermost_atoms_Å": 4.3, "the_guest_lies": "in the site", "formation_energy_eV": {"rev-vdW-DF2": 3.09, "RPBE": 3.31, "BEEF-vdW": 3.28, "r²SCAN+rVV10": 3.4, "range": "0.31 eV, 9% of their mean size", "signs": "agree"}, "in_rev-vdW-DF2": {"move_off_the_site_Å": 0.71, "height_over_the_clean_face's_outermost_atoms_Å": -4.04, "nearest_neighbours_Å": {"Si": [2.45, 2.56, 2.61, 2.62, 2.7, 2.91]}, "bader_charge_e": 0.22, "largest_move_of_a_film_atom_Å": 0.33, "it_and_its_neighbours_Å": "Ga 0.00 0.00 -4.04; Si -2.31 -0.60 -3.51; Si 0.25 1.87 -2.31; Si 1.00 -1.72 -2.36; Si -1.72 1.51 -5.31; Si -0.86 -2.22 -5.30; Si -0.40 -0.17 -6.91"}}, {"site_under_the_outermost_atoms_Å": 4.6, "outcome": "No minimum was found with the guest on that site. DFT's starts ended 3 with one of the film's atoms moved by over 1.5 Å."}], "run_times": ["rev-vdW-DF2 single points on a crystal at several volumes in VASP, 2 runs (2 to 6 atoms): 289 to 877 s each on 16 vCPUs (AMD EPYC, Intel Xeon).", "RPBE single points on a crystal at several volumes in VASP, 2 runs (2 to 6 atoms): 52 to 248 s each on 16 vCPUs (Intel Xeon).", "BEEF-vdW single points on a crystal at several volumes in VASP, 2 runs (2 to 6 atoms): 356 to 932 s each on 16 vCPUs (Intel Xeon).", "r²SCAN+rVV10 single points on a crystal at several volumes in VASP, 2 runs (2 to 6 atoms): 272 to 2,069 s each on 16 vCPUs (AMD EPYC).", "a search with the learned potential PET-MAD, 4 runs (48 atoms): 30 to 59 s each on 16 vCPUs (AMD EPYC).", "rev-vdW-DF2 relaxation of a slab in VASP, with the learned potential PET-MAD choosing the steps, 8 runs (48 atoms): 374 to 3,117 s each on 16 vCPUs (AMD EPYC, Intel Xeon).", "rev-vdW-DF2 single point on a slab in VASP, with Bader's charges by critic2, 3 runs (48 atoms): 431 to 1,590 s each on 16 vCPUs (Intel Xeon).", "RPBE, BEEF-vdW and r²SCAN+rVV10 single points on a slab in VASP, 3 runs (48 atoms): 2,679 to 3,884 s each on 16 vCPUs (AMD EPYC).", "rev-vdW-DF2 test for spin in VASP, 3 runs (48 atoms): 939 to 4,502 s each on 16 vCPUs (AMD EPYC).", "rev-vdW-DF2 relaxation of a molecule, and its single points in four functionals, in VASP, 2 runs (2 to 4 atoms): 132 to 321 s each on 16 vCPUs (AMD EPYC)."]}